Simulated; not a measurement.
{"formula": "Hf6As2S", "space_group": "C2/m", "property": "relaxed structure and formation energy", "method": {"name": "r²SCAN", "program": "dft", "known_error": "On compounds other than oxides and halides in our tests, it missed measured formation enthalpies by 0.06 eV per atom and volumes by 1.6% on average. Its competing phases and elements may have used any of our builds. Put on one zero, their energies agreed within 0.13 meV per atom in nine of ten, but about one magnetic run in fifty ended in another state."}, "notes": ["A learned potential took the relaxation's first steps, and DFT finished it. No distortion of lower symmetry was looked for, except any that an order of spins or orbitals brings, so the crystal may be unstable against one.", "The values with spin–orbit coupling rest on a further run, with no atom moved. All the others leave it out.", "The hull is built from a list of measured and predicted phases of these elements, in the same method. Most of those were relaxed by a learned potential and then loosely by DFT, which in a few left the potential's cell as it was.", "In our tests the cohesive energies of 22 transition metals missed by 0.4 eV per atom on average, and a compound carries its elements' errors in proportion.", "The states at the Fermi level are averaged over about 0.1 eV.", "A label such as Hf1 counts that element's sites, in the structure's order.", "Our list of phases has no other structure of this formula, so none was compared."], "structure": {"cell": {"a": 11.488, "b": 3.555, "c": 8.485, "beta": 90.49}, "sites": [["Hf", "4i", 0.0556, 0, 0.7154], ["Hf", "4i", 0.3526, 0, 0.9422], ["Hf", "4i", 0.358, 0, 0.5618], ["As", "4i", 0.2619, 0, 0.2526], ["S", "2a", 0, 0, 0]], "relaxed_in": "r²SCAN", "before_relaxation": {"source": "a calculated one from the Alexandria database", "space_group": "C2/m", "cell": {"a": 11.565, "b": 3.563, "c": 8.509, "beta": 90.59}, "sites": [["Hf", "4i", 0.0546, 0, 0.7147], ["Hf", "4i", 0.3535, 0, 0.9422], ["Hf", "4i", 0.3586, 0, 0.5623], ["As", "4i", 0.2626, 0, 0.2524], ["S", "2a", 0, 0, 0]]}}, "values": {"formation_energy_eV_per_atom": -0.93, "energy_above_hull_meV_per_atom": 66, "cohesive_energy_eV_per_atom": 6.14, "band_gap_eV": 0.0, "states_at_fermi_level_per_eV_per_atom": 0.63, "unenhanced_sommerfeld_coefficient_mJ_per_K2_per_mol_of_atoms": 1.48, "density_g_per_cm3": 12.01, "volume_Å3_per_atom": 19.25, "magnetic_order": "none", "formation_energy_with_spin_orbit_eV_per_atom": -0.933, "band_gap_with_spin_orbit_eV": 0.0, "states_at_fermi_level_with_spin_orbit_per_eV_per_atom": 0.63, "dimensions_of_bonding": 3, "is_polar": false, "nearest_neighbours_Å": {"Hf–S": 2.5, "Hf–As": 2.75}, "neighbours": {"Hf1": "1 S at 2.50 Å, 2 As at 2.76 Å and 11 Hf at 3.12 to 3.72 Å [1 more As at 3.66 Å]", "Hf2": "2 S at 2.50 Å (91° apart), 3 As (2 at 2.75 and 1 at 2.84 Å) and 10 Hf at 3.12 to 3.56 Å", "Hf3": "3 As (2 at 2.75 and 1 at 2.84 Å) and 11 Hf at 3.12 to 3.72 Å", "As": "8 Hf (4 at 2.75, 2 at 2.76 and 2 at 2.84 Å)", "S": "6 Hf at 2.50 Å [SHf₆ octahedron]"}, "lowest_mixture_of_other_formulas": [{"formula": "Hf3As", "space_group": "C2/c", "share_of_atoms": 0.444, "formation_energy_eV_per_atom": -0.719, "structure_is_from": "the Materials Project"}, {"formula": "Hf2As", "space_group": "Pnnm", "share_of_atoms": 0.333, "formation_energy_eV_per_atom": -0.904, "structure_is_from": "the Materials Project"}, {"formula": "HfS", "space_group": "P-6m2", "share_of_atoms": 0.222, "formation_energy_eV_per_atom": -1.689, "structure_is_from": "the Materials Project"}], "energy_above_that_mixture_meV_per_atom": 66}, "notes_on_the_results": {"notes": ["Through its 2 As and 1 S, Hf1 shares edges with 4 Hf, and corners with 11 Hf (Hf–As/S–Hf 68 to 180°). Through its 3 As and 2 S, Hf2 shares edges with 9 Hf, and corners with 13 Hf (Hf–S/As–Hf 89 to 180°). Through its 3 As, Hf3 shares edges with 4 Hf, and corners with 13 Hf (Hf–As–Hf 68 to 138°).", "The formation energy is relative to hcp Hf, black As (not its usual form) and orthorhombic S₈.", "No lower state came from starting with parallel or opposed spins."]}, "run_times": {"relaxation_and_ground_state": ["The learned potential PET-MAD, first guess at the structure, which DFT may not use (9 atoms): 12 s on 4 vCPUs (AMD EPYC).", "r²SCAN single point, 4 runs (9 atoms): from 15 s (240 k-points, light settings) to 23 s (60 k-points, spin-polarised) on 4 vCPUs (Intel Xeon), summing to 74 s.", "r²SCAN single point, 9 runs: from 11 s (9 atoms, 225 k-points, spin-polarised, light settings) to 61 s (18 atoms, 120 k-points, spin-polarised, light settings) on 16 vCPUs, summing to 3.9 min.", "r²SCAN relaxation (9 atoms, 240 k-points, 6 steps): 28 s on 16 vCPUs (Intel Xeon).", "r²SCAN single point with band energies (9 atoms, 288 k-points, bands at 347 k-points): 22 s on 16 vCPUs (AMD EPYC).", "r²SCAN single point with density of states (9 atoms, 108 k-points, 864-point k-mesh for the density of states): 13 s on 16 vCPUs (AMD EPYC).", "r²SCAN+SOC single point with density of states (9 atoms, 108 k-points, 864-point k-mesh for the density of states): 47 s on 16 vCPUs (Intel Xeon).", "Together these used 97 vCPU-minutes."]}}